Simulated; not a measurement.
{"material": "amorphous SiO₂/largely crystalline HfO₂ with an oxide layer of 50% Mo and 50% Zr", "family": "dipole layers between amorphous silica and largely crystalline hafnia", "design": {"dopant": "Zr", "codopant": "Mo", "share": 50}, "added_cations_1e14_per_cm2": {"Mo": 3.63, "Zr": 3.63}, "method": "Learned potentials made this structure. NEP89 quenched the two films, and PET-MAD relaxed them, and then, with every mass set to 25 u, melted the middle of the stack at 5000 K, held it at 3200 K for 4.5 ps, cooled it to 1400 K in 9 ps and then to 100 K, and relaxed it. r²SCAN at 500 eV (PAW, Γ point, dipole correction) then relaxed it for up to 12 steps, towards 0.12 eV/Å. Atoms tagged 0 stayed where the potentials put them, and those tagged 2 moved as one body. The undoped stacks' and crystalline oxides' values were calculated beforehand in the DFT code, with the same PAW files. A threshold shift is the vacuum step of a blank, which is the same stack with a layer of HfO₂, less this stack's.", "check_against_measurements": "This method missed its check: for six elements, differences between mean shifts were 0.32 V off, where 0.25 was allowed and predicting no change gives 0.44. That supports a large change's direction, and not its size. The other quantities are unchecked. No measured shift was compared for Mo. No measured shift was compared for Zr.", "limits": "There is no silicon channel, gate metal or fixed charge, and the layer was put at the interface by hand. The potentials have no explicit long-range electrostatics. PET-MAD's energies favour large dipoles more than r²SCAN's do, so it probably exaggerates differences between layers. The slab's free faces can set its gap. The melt's height is fixed by an assumed volume for each oxide, which the added thickness mostly repeats.", "note": "This is one small glass. Its step scatters from glass to glass by 0.6 to 1.2 V, depending on the layer, so only the mean of many is a prediction. A state's shares are as the DFT code divides it among the atoms, and another division would give other shares.", "zero_of_the_shifts": "The blank only adds HfO₂ to HfO₂, which should shift nothing, yet its vacuum step lies 0.26 ± 0.05 V from that of the stack with no layer, for an unknown cause. So the zero of these shifts is unsure by about that much, and those from the blank were mostly more negative than the measured ones. This layer's mean shift is negative from the blank and positive from the stack with no layer, so the calculation doesn't show which way it moves a threshold.", "threshold_shift_of_all_cells_V": {"mean": -0.153, "standard_error": 0.071, "cells": 123, "mean_from_the_stack_with_no_layer": 0.115}, "r2SCAN": {"vacuum_step_hafnia_less_silica_eV": -1.044, "slab_gap_eV": 2.16, "highest_filled_state_shares": {"O": 0.95, "Si": 0.01, "Hf": 0.03, "Mo": 0.0, "Zr": 0.0}, "lowest_empty_state_shares": {"O": 0.38, "Si": 0.02, "Hf": 0.01, "Mo": 0.59, "Zr": 0.01}, "threshold_shift_V": -0.733, "largest_force_left_eV_per_angstrom": 0.086, "dopants": {"Mo": {"effective_coordination_number": 3.93, "oxygen_bond_angstrom": 1.786, "share_of_its_oxygens_on_Si": 0.39, "share_of_its_oxygens_on_Hf": 0.33}, "Zr": {"effective_coordination_number": 5.05, "oxygen_bond_angstrom": 2.08, "share_of_its_oxygens_on_Si": 0.39, "share_of_its_oxygens_on_Hf": 0.56}}, "Si_O_Si_bridges": 41, "oxygens_on_one_Si": 14, "O_O_bonds": 0}, "structure_from_the_learned_potentials": {"cell_angstrom": [10.5, 10.5, 31.0], "elements": "O O Si O Si Si Si O O O O Si O O O O O O O Si O Si O Si O Si Si O O Si O Si O O O O O Si O O Si O Si Si O O Si O O O O Si Si O O O Si O Si O O O O O O O O Si O Si Si O O O O O Hf O O Hf Hf Hf O O Hf O O O O O Hf O O Hf Hf Hf Hf O O O O O Hf O Hf O O O Hf O O O O O O O Hf Hf Hf Hf Hf O Hf Hf O O O O O O Hf O O Hf O O O Hf O O Hf O O O O Mo O O O Zr O O O Zr O O O O Mo O O O Zr O Mo O O O O Zr O Mo", "tags": "1010111001001001011010101001001001000011101110100000010011100111011000101121211111112112222112121211112112212112222211111121211111112111122111111111111111111111111111111111", "positions_angstrom": [[3.353, 1.363, 10.345], [4.858, 1.587, 7.938], [5.046, 6.943, 9.797], [4.294, 5.002, 7.017], [1.14, 4.325, 12.426], [2.36, 1.643, 11.622], [1.904, 5.475, 16.043], [9.667, 4.363, 6.421], [8.791, 8.791, 8.564], [1.823, 3.154, 11.523], [9.619, 6.216, 8.084], [8.195, 3.984, 7.042], [4.258, 6.114, 10.923], [8.882, 0.385, 5.47], [7.023, 5.058, 6.686], [8.192, 2.536, 11.101], [2.601, 3.229, 6.205], [3.237, 1.402, 13.003], [6.138, 3.616, 10.411], [2.325, 1.642, 6.306], [0.003, 5.06, 11.574], [7.65, 1.052, 6.316], [0.29, 9.069, 13.261], [9.894, 7.629, 8.821], [0.534, 0.89, 14.397], [5.708, 5.776, 7.274], [1.197, 8.036, 6.545], [2.277, 5.486, 12.632], [0.794, 8.129, 8.142], [0.125, 5.529, 6.991], [5.993, 8.095, 10.44], [8.999, 10.402, 8.57], [2.305, 1.253, 7.909], [5.923, 4.73, 15.713], [0.942, 1.291, 5.563], [7.701, 0.554, 7.868], [5.988, 5.991, 8.861], [3.509, 1.893, 8.816], [7.035, 0.019, 10.997], [7.158, 8.662, 12.813], [3.847, 5.592, 12.38], [0.524, 9.231, 5.692], [6.29, 9.205, 11.583], [7.917, 7.64, 13.802], [0.522, 3.663, 13.744], [8.339, 3.732, 8.639], [0.165, 0.142, 13.003], [3.242, 3.494, 8.825], [4.696, 9.592, 7.382], [5.389, 7.23, 6.612], [7.774, 2.646, 6.263], [4.857, 0.524, 6.681], [4.173, 8.086, 7.29], [8.129, 5.255, 10.705], [3.883, 7.493, 8.783], [3.593, 0.827, 5.697], [7.744, 3.811, 10.123], [3.72, 6.287, 19.445], [9.311, 6.113, 11.403], [1.544, 5.079, 7.651], [6.196, 0.616, 5.782], [9.128, 0.585, 12.619], [5.06, 10.496, 14.939], [9.821, 7.315, 10.422], [0.556, 6.672, 5.924], [9.342, 0.489, 10.011], [4.65, 6.566, 13.422], [10.387, 0.167, 6.05], [2.803, 8.039, 6.429], [2.924, 4.26, 7.42], [8.388, 0.906, 11.233], [10.269, 0.291, 7.66], [5.024, 2.802, 22.233], [8.522, 0.948, 22.738], [6.1, 4.532, 23.706], [2.56, 10.04, 18.972], [1.825, 6.278, 24.683], [5.068, 6.282, 22.053], [2.413, 4.526, 21.089], [1.851, 6.526, 20.736], [0.659, 9.782, 17.956], [6.409, 2.599, 19.32], [3.394, 5.272, 15.287], [8.521, 8.03, 22.706], [9.51, 1.029, 24.461], [7.565, 2.503, 21.091], [0.606, 0.873, 21.546], [6.098, 1.031, 23.714], [8.296, 2.779, 24.808], [3.155, 8.03, 24.645], [6.988, 6.284, 23.088], [10.068, 3.01, 20.664], [1.425, 7.913, 19.203], [1.825, 9.775, 24.687], [4.094, 8.059, 22.831], [6.988, 2.78, 23.089], [1.571, 2.637, 21.003], [8.294, 6.274, 24.804], [6.296, 4.459, 20.166], [4.406, 3.0, 18.983], [2.264, 6.298, 17.344], [10.101, 5.988, 20.413], [9.512, 4.53, 24.448], [1.836, 2.187, 19.04], [7.648, 4.421, 16.906], [3.151, 1.027, 24.634], [0.074, 2.772, 23.745], [3.15, 8.152, 21.046], [6.988, 9.781, 23.092], [8.458, 4.526, 22.663], [2.62, 6.336, 22.812], [8.294, 9.775, 24.814], [0.073, 6.277, 23.748], [0.072, 9.775, 23.756], [6.098, 8.031, 23.715], [0.785, 4.525, 25.521], [3.974, 4.524, 22.732], [4.096, 1.023, 22.794], [6.73, 9.661, 19.136], [8.629, 4.555, 20.555], [5.722, 6.309, 19.673], [8.274, 3.83, 18.711], [9.51, 8.03, 24.457], [9.224, 7.888, 20.734], [3.153, 4.531, 24.633], [6.708, 6.069, 17.896], [6.806, 7.081, 14.904], [2.615, 9.811, 22.847], [8.178, 8.111, 18.948], [1.047, 6.44, 15.036], [3.189, 7.877, 18.161], [5.092, 9.787, 22.24], [0.785, 1.03, 25.53], [9.196, 1.054, 20.824], [7.536, 6.489, 21.005], [3.479, 1.183, 17.092], [1.311, 4.005, 16.327], [1.824, 2.776, 24.681], [0.784, 8.024, 25.528], [7.669, 9.762, 21.011], [1.718, 9.672, 20.91], [5.981, 1.652, 12.853], [3.112, 1.091, 20.944], [2.597, 2.75, 22.854], [2.778, 9.205, 14.134], [6.031, 3.262, 12.294], [8.8, 2.859, 15.858], [4.402, 4.065, 12.612], [7.311, 9.794, 17.112], [0.227, 2.62, 15.407], [7.139, 4.125, 13.231], [10.239, 0.9, 17.074], [8.917, 8.289, 14.896], [8.173, 1.124, 17.006], [1.973, 8.971, 16.636], [10.033, 8.469, 16.996], [8.743, 6.644, 12.824], [5.272, 8.319, 18.992], [5.006, 6.16, 15.236], [8.916, 5.84, 16.473], [6.675, 2.479, 17.291], [1.134, 0.604, 11.758], [0.643, 8.338, 15.111], [0.6, 8.057, 21.595], [4.0, 10.316, 13.647], [4.806, 9.563, 12.169], [10.207, 9.837, 19.834], [5.376, 0.72, 19.313], [8.047, 1.024, 19.02], [8.16, 7.612, 16.878], [4.555, 7.341, 16.435], [3.502, 1.456, 18.759]]}, "structure_after_r2SCAN": {"cell_angstrom": [10.5, 10.5, 31.0], "elements": "O O Si O Si Si Si O O O O Si O O O O O O O Si O Si O Si O Si Si O O Si O Si O O O O O Si O O Si O Si Si O O Si O O O O Si Si O O O Si O Si O O O O O O O O Si O Si Si O O O O O Hf O O Hf Hf Hf O O Hf O O O O O Hf O O Hf Hf Hf Hf O O O O O Hf O Hf O O O Hf O O O O O O O Hf Hf Hf Hf Hf O Hf Hf O O O O O O Hf O O Hf O O O Hf O O Hf O O O O Mo O O O Zr O O O Zr O O O O Mo O O O Zr O Mo O O O O Zr O Mo", "tags": "1010111001001001011010101001001001000011101110100000010011100111011000101121211111112112222112121211112112212112222211111121211111112111122111111111111111111111111111111111", "positions_angstrom": [[3.411, 1.386, 10.352], [4.858, 1.587, 7.938], [5.089, 6.997, 9.784], [4.294, 5.002, 7.017], [1.36, 4.461, 12.452], [2.481, 1.789, 11.643], [2.096, 5.764, 16.094], [9.667, 4.363, 6.421], [8.791, 8.791, 8.564], [2.1, 3.345, 11.522], [9.619, 6.216, 8.084], [8.195, 3.984, 7.042], [4.4, 6.18, 10.974], [8.882, 0.385, 5.47], [7.023, 5.058, 6.686], [8.357, 2.566, 11.066], [2.601, 3.229, 6.205], [3.362, 1.505, 13.008], [6.258, 3.673, 10.534], [2.325, 1.642, 6.306], [0.184, 5.146, 11.609], [7.65, 1.052, 6.316], [0.49, 9.231, 13.183], [9.894, 7.629, 8.821], [0.58, 0.993, 14.453], [5.708, 5.776, 7.274], [1.197, 8.036, 6.545], [2.45, 5.655, 12.698], [0.794, 8.129, 8.142], [0.125, 5.529, 6.991], [6.032, 8.196, 10.352], [8.999, 10.402, 8.57], [2.305, 1.253, 7.909], [6.176, 4.997, 15.692], [0.942, 1.291, 5.563], [7.701, 0.554, 7.868], [5.988, 5.991, 8.861], [3.509, 1.893, 8.816], [7.094, 0.12, 10.97], [7.371, 8.688, 12.651], [4.022, 5.754, 12.468], [0.524, 9.231, 5.692], [6.401, 9.262, 11.521], [8.119, 7.792, 13.765], [0.809, 3.744, 13.765], [8.339, 3.732, 8.639], [0.255, 0.304, 13.018], [3.242, 3.494, 8.825], [4.696, 9.592, 7.382], [5.389, 7.23, 6.612], [7.774, 2.646, 6.263], [4.857, 0.524, 6.681], [4.173, 8.086, 7.29], [8.291, 5.275, 10.736], [3.883, 7.493, 8.783], [3.593, 0.827, 5.697], [7.852, 3.846, 10.162], [3.957, 6.678, 19.432], [9.455, 6.155, 11.444], [1.544, 5.079, 7.651], [6.196, 0.616, 5.782], [9.195, 0.643, 12.62], [5.161, 10.62, 14.996], [9.888, 7.352, 10.423], [0.556, 6.672, 5.924], [9.414, 0.457, 10.004], [4.811, 6.79, 13.45], [10.387, 0.167, 6.05], [2.803, 8.039, 6.429], [2.924, 4.26, 7.42], [8.485, 0.944, 11.218], [10.269, 0.291, 7.66], [5.241, 3.221, 22.187], [8.734, 1.358, 22.697], [6.311, 4.95, 23.665], [2.776, 10.444, 18.934], [2.036, 6.696, 24.642], [5.286, 6.698, 22.008], [2.602, 4.938, 21.048], [2.045, 6.93, 20.696], [0.879, 10.09, 17.932], [6.617, 2.984, 19.282], [3.602, 5.513, 15.373], [8.736, 8.439, 22.668], [9.721, 1.447, 24.42], [7.779, 2.9, 21.053], [0.814, 1.289, 21.514], [6.309, 1.449, 23.672], [8.507, 3.197, 24.766], [3.365, 8.448, 24.603], [7.199, 6.702, 23.047], [10.279, 3.424, 20.641], [1.626, 8.296, 19.144], [2.036, 10.193, 24.645], [4.303, 8.477, 22.787], [7.199, 3.198, 23.047], [1.781, 3.055, 20.969], [8.505, 6.692, 24.762], [6.532, 4.856, 20.118], [4.632, 3.391, 18.929], [2.467, 6.617, 17.374], [10.314, 6.397, 20.386], [9.723, 4.948, 24.407], [2.054, 2.601, 19.01], [7.917, 4.783, 16.869], [3.361, 1.445, 24.593], [0.284, 3.19, 23.704], [3.359, 8.57, 20.996], [7.199, 10.199, 23.05], [8.663, 4.936, 22.619], [2.84, 6.746, 22.774], [8.504, 10.193, 24.773], [0.283, 6.695, 23.706], [0.283, 10.193, 23.715], [6.308, 8.449, 23.674], [0.996, 4.943, 25.48], [4.188, 4.941, 22.703], [4.309, 1.441, 22.759], [6.942, 10.05, 19.094], [8.852, 4.957, 20.515], [5.959, 6.702, 19.638], [8.502, 4.2, 18.679], [9.721, 8.448, 24.416], [9.435, 8.311, 20.697], [3.363, 4.949, 24.592], [6.948, 6.434, 17.847], [6.991, 7.344, 14.885], [2.837, 10.228, 22.812], [8.38, 8.493, 18.904], [1.269, 6.72, 15.056], [3.422, 8.228, 18.122], [5.307, 10.205, 22.196], [0.996, 1.448, 25.489], [9.411, 1.461, 20.786], [7.747, 6.899, 20.97], [3.646, 1.607, 17.036], [1.477, 4.304, 16.372], [2.035, 3.194, 24.64], [0.995, 8.442, 25.487], [7.887, 10.151, 20.974], [1.945, 10.096, 20.883], [6.078, 1.731, 12.933], [3.324, 1.505, 20.908], [2.817, 3.174, 22.817], [2.923, 9.346, 14.116], [6.16, 3.354, 12.407], [9.083, 3.201, 15.863], [4.6, 4.25, 12.8], [7.509, 10.175, 17.076], [0.492, 2.81, 15.495], [7.387, 4.113, 13.274], [10.483, 1.27, 17.106], [9.108, 8.529, 14.81], [8.4, 1.486, 16.984], [2.189, 9.281, 16.614], [10.212, 8.864, 16.915], [8.915, 6.683, 12.877], [5.496, 8.7, 18.928], [5.196, 6.402, 15.268], [9.164, 6.222, 16.457], [6.915, 2.842, 17.26], [1.165, 0.879, 11.78], [0.844, 8.613, 15.076], [0.811, 8.474, 21.557], [4.167, 10.439, 13.654], [4.969, 9.63, 12.206], [10.419, 10.224, 19.804], [5.574, 1.101, 19.267], [8.255, 1.399, 18.995], [8.342, 7.964, 16.835], [4.771, 7.621, 16.446], [3.706, 1.853, 18.709]]}, "run_times": ["melt and quench of 2 cells with the learned potential PET-MAD, 64 runs (172 atoms): 2,144 to 6,633 s each on 4 vCPUs (AMD EPYC, Intel Xeon).", "r²SCAN relaxation, 127 runs (172 atoms): 118 to 975 s each on 16 vCPUs (AMD EPYC, Intel Xeon).", "HSE06 single point, 4 runs (172 atoms): 532 to 841 s each on 16 vCPUs (AMD EPYC)."]}